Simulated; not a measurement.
{"property": "core-level binding energies and their shifts (XPS)", "surface": "hydroxylated hexagonal La₂O₃(0001), with 10.0 OH per nm²", "species": "What this step leaves on the surface.", "step": "Later ligand exchange, on hydroxylated hexagonal La₂O₃(0001), with 10.0 OH per nm²: first AlMe₂(OiPr) monomer binds at O–H and loses Me as CH₄; and in this step the grafted group loses Me as CH₄ to another O–H", "equation": "O–H* + O–AlMe(OiPr)* → (O)₂Al(OiPr)* + CH₄", "notation": "A star marks what is bound to the surface. The atoms before a grafted atom count the surface's hydrogens that its ligands have taken, and it may be bonded to more. Me is methyl and OiPr is isopropoxo.", "molecules": ["AlMe₂(OiPr), isopropoxodimethylaluminium (DMAI)", "CH₄, methane"], "structure_from": "r²SCAN+rVV10 in our DFT code relaxed it, after a search with a learned potential. In that functional the step's energy is +0.02 eV, where a negative one is downhill. That doesn't show that the step occurs, and the product may have lower forms.", "series": ["Core levels after a step on several surfaces: first AlMe₂(OiPr) monomer binds at X–H and loses Me as CH₄; and in this step the grafted group loses Me as CH₄ to another X–H, changing the surface", "Core levels after a step on hydroxylated hexagonal La₂O₃(0001), with 10.0 OH per nm²: first a precursor of Al binds at O–H and loses Me as CH₄; and in this step the grafted group loses Me as CH₄ to another O–H, changing the rest of the precursor", "Core levels after a step on hydroxylated hexagonal La₂O₃(0001), with 10.0 OH per nm²: AlMe₂(OiPr) monomer loses one Me after another, the first as it arrives from the gas, changing the number of ligands already lost"], "slab": "The slab was cut from the bulk crystal, with 2 layers of five planes, of which the lowest is held. Water was split on it, at places that were sought with the learned potential PET-MAD and ranked in r²SCAN+rVV10. Its top layer is an oxyhydroxide, with one OH in twelve buried. Its back is bare and relaxed. Here its cell has 61 O, 36 La, 17 H, Al and 3 C in all, on 1.20 nm², which makes 0.83 of the added species per nm². The ending has many forms. This is the lowest that a search found in this cell, and an adsorbate may bring about a lower one. The clean face is metastable, as a rearranged form of a slab of 108 atoms lies about 0.2 eV lower in r²SCAN+rVV10.", "definition": "A binding energy is the energy that takes one electron out of that atom's core shell, with the other electrons relaxed and the nuclei held, as in the main line of an X-ray photoelectron spectrum (XPS). It counts from the clean face's vacuum level, with the substrate's own lines held where they are on the clean face, as spectra are aligned in practice. A measured spectrum counts from the sample's Fermi level, and so lies several eV lower, so it's the distances between the lines here, the substrate's included, that compare with one. A shift is this line less the other, so that a positive one is a higher binding energy. Its initial-state part is the change in the depth of the shell's Kohn–Sham level without a hole, and its final-state part is the rest, which is negative where the hole is better screened. Satellites, multiplets and vibrations are left out.", "method": "Plane-wave PAW DFT in VASP 6.6.1, in r²SCAN, HSE06 and PBEsol, all on that one structure, with a cutoff of 450 eV, real-space projectors, Gaussian smearing of 0.05 eV, the Γ point, and the Coulomb kernel cut off across the vacuum. The PAW files are O, La, H, Al_GW and C. Each energy is the difference of two self-consistent total energies, with and without the hole (ΔSCF). The hole is spherical and has no spin, and the rest of the core is frozen. The runs have no spin. The electron leaves the slab. Our own classical correction turns the thin slab, with a hole in every cell, into a thick solid with one hole. It treats the hole as a charge in a layered dielectric (after Komsa and Pasquarello, Phys. Rev. Lett. 110, 095505, 2013), whose permittivity is the slab's own answer to a field in r²SCAN. With a hole the bands' fillings are held, with few or no empty bands, so VASP's warnings of too few bands and of their order are expected. The energy is minimised until a step gains under 3 meV, or for at most 16 steps (twice, if those still gain over 30), in PBEsol from the ground state's orbitals, and then in each other functional from the last one's. That aims at the state which grows out of the ground state, though where the hole pulls an empty level down, electrons can drift into it. Charges are Bader's, from critic2, and count the hole's own. They're only a rough guide to a shift, since a hole makes its atom's basin swell, and the border between two atoms of one element moves easily. So a species' gain of Bader electrons overstates what the hole draws from the slab, most of all where its atom is bonded to the surface. A bond here is a distance within about 0.4 Å of the sum of two covalent radii. For H that is 0.3 Å, so a line's fragment may be named without an H that bridges to the surface.", "scale": "The calculation gives only differences, so each functional is made to match one measured line of each element, which no shift depends on: Al 2p3/2 at 72.7 eV from the Fermi level in aluminium (as given by Preobrajenski et al., 2021), with HSE06 made to match r²SCAN on AlCl3 gas instead; O 1s at 539.9 eV in H2O gas (as given by Ozaki et al., 2016); C 1s at 290.84 eV in CH4 gas (as given by Wang and Chong, 2025). ", "known_errors": "Our lab check was on OH, water and small molecules on oxides, half of them on TiO₂. r²SCAN missed 14 measured shifts between two lines of one element in one sample by 0.30 eV on average, or 11% of their mean size (HSE06 by 0.31 eV and PBEsol by 0.29 eV), and by 1.1 at most, and had the right sign in 14 of the 14 of 0.2 eV or more. It missed 4 distances between lines of unlike elements by 0.34 eV on average, or 0.16% (HSE06 by 0.26 eV and PBEsol by 0.53 eV), and by 0.5 at most. That met our own marks. It had no case like this one, with such a species on this sort of substrate, so these values' errors may be larger. The scale of Al is set in a metallic crystal, and carries over to other materials less well. On such scales r²SCAN's binding energies of gases were off from measurements by -0.1 to +0.1 eV for Sn, -1.2 to -0.3 eV for Ti, -1.1 to -0.3 eV for Cr, +0.3 to +0.4 eV for Fe and +0.2 to +0.9 eV for Co (at most 0.3%), and no other element was tested. A distance between such a line and another element's has that error too, and shifts between like compounds should be surer. On the molecules by which we chose the PAW files, r²SCAN's shifts differed on average from those of all-electron PySCF, whose whole core relaxes, by 0.15 eV for Al (6%; 6 molecules; 0.09 eV in the final-state part alone), 0.03 eV for O (2%; 8 molecules; 0.05 eV in the final-state part alone) and 0.05 eV for C (1%; 10 molecules; 0.03 eV in the final-state part alone). In tests on a few insulators and semiconductors, a line moved by 0.03 eV on average and 0.16 at most with the holes twice as far apart, at the same coverage (21 holes, in PBEsol); by 0.03 eV on average and 0.10 at most with a thicker slab (9 holes, in PBEsol); by 0.01 eV on average and 0.08 at most with a finer k-mesh (15 holes, in PBEsol); by 0.03 eV on average and 0.13 at most with a cutoff of 600 eV and exact projectors (9 holes, in r²SCAN). Between our thin slabs of one compound, the distance of the substrate's own lines from each other varies by up to about 0.4 eV (0.7 in SrTiO₃). No shift of a surface species from a free molecule was checked against measurements, and such a one also has the error of the face's vacuum level. The lines are for this coverage, and include the field of the species in the other cells. In three PBEsol tests outside metals, a quarter of the coverage moved a line by 0.14 to 0.37 eV, or 14 to 27% of the species' change to the vacuum level. A line also depends on its structure: bonds 0.02 Å shorter moved one molecule's Hf 4f by 0.22 eV.", "not_calculated": "La's line, which charge transfer splits in two.", "substrate": {"about": "Its own lines are of a hole on one atom near the clean slab's middle, which is only 6 Å under its outermost atoms, moved by their initial-state shifts to the mean of that element's atoms there.", "doubt": "The energy of the hole in O was slow to settle, so such a line, and the shifts from it, are less sure.", "binding_energy_eV": {"O 1s": {"r²SCAN": 532.08, "HSE06": 532.0, "PBEsol": 532.34}}, "standard_deviation_of_those_atoms'_levels_in_r²SCAN_eV": {"O": 0.11}, "electronic_permittivity_in_the_slab's_middle_in_r²SCAN": 4.2, "change_of_the_vacuum_level_from_the_clean_face's_in_r²SCAN_eV": 0.17}, "lines": [{"line": "Al 2p3/2", "atom": "Al1", "which_is": "Al in C3H7AlO, bonded to O, and to 3 O of the surface", "atoms_like_it_with_itself": 1, "bond_lengths_ang": {"O": [1.74], "surface O": [1.75, 1.76, 1.77]}, "height_over_the_clean_face's_outermost_heavy_atom_ang": 0.6, "doubt": "Its energy was slow to settle, as La₂O₃'s is without a hole too, and so is a little less sure.", "binding_energy_eV": {"r²SCAN": 76.61, "HSE06": 76.54, "PBEsol": 76.46}, "shifts": [{"from": "free AlMe2(OiPr)'s Al bonded to O and 2 C", "eV": {"r²SCAN": -2.83, "HSE06": -2.89, "PBEsol": -2.91}, "initial-state_part_in_r²SCAN_eV": -1.68, "final-state_part_in_r²SCAN_eV": -1.15}], "in_r²SCAN": {"bader_charge_without_and_with_the_hole_e": [2.46, 2.9], "species'_gain_of_bader_electrons_with_the_hole": 0.41, "correction_for_the_hole's_images_already_included_eV": 3.14}}, {"line": "O 1s", "atom": "O2", "which_is": "O in C3H7AlO, bonded to C and Al", "atoms_like_it_with_itself": 1, "bond_lengths_ang": {"C": [1.41], "Al": [1.74]}, "height_over_the_clean_face's_outermost_heavy_atom_ang": 1.7, "doubt": "Its energy was slow to settle, as La₂O₃'s is without a hole too, and so is a little less sure.", "binding_energy_eV": {"r²SCAN": 534.98, "HSE06": 534.95, "PBEsol": 535.05}, "shifts": [{"from": "the substrate's own line", "eV": {"r²SCAN": 2.9, "HSE06": 2.94, "PBEsol": 2.71}, "initial-state_part_in_r²SCAN_eV": 1.23, "final-state_part_in_r²SCAN_eV": 1.67}, {"from": "free AlMe2(OiPr)'s O bonded to C and Al", "eV": {"r²SCAN": -1.81, "HSE06": -1.8, "PBEsol": -1.87}, "initial-state_part_in_r²SCAN_eV": -0.89, "final-state_part_in_r²SCAN_eV": -0.92}], "in_r²SCAN": {"bader_charge_without_and_with_the_hole_e": [-1.39, -0.78], "species'_gain_of_bader_electrons_with_the_hole": 0.14, "correction_for_the_hole's_images_already_included_eV": 3.38}}, {"line": "C 1s", "atom": "C3", "which_is": "C in C3H7AlO, bonded to H, O and 2 C", "atoms_like_it_with_itself": 1, "bond_lengths_ang": {"H": [1.1], "O": [1.41], "C": [1.52, 1.53]}, "height_over_the_clean_face's_outermost_heavy_atom_ang": 2.5, "doubt": "Its energy was slow to settle, as La₂O₃'s is without a hole too, and so is a little less sure.", "binding_energy_eV": {"r²SCAN": 290.56, "HSE06": 290.61, "PBEsol": 290.54}, "shifts": [{"from": "free AlMe2(OiPr)'s C bonded to H, O and 2 C", "eV": {"r²SCAN": -1.34, "HSE06": -1.32, "PBEsol": -1.4}, "initial-state_part_in_r²SCAN_eV": -0.45, "final-state_part_in_r²SCAN_eV": -0.89}], "in_r²SCAN": {"bader_charge_without_and_with_the_hole_e": [0.62, -0.51], "species'_gain_of_bader_electrons_with_the_hole": 0.11, "correction_for_the_hole's_images_already_included_eV": 3.51}}, {"line": "C 1s", "atom": "C4", "which_is": "C in C3H7AlO, bonded to 3 H and C", "atoms_like_it_with_itself": 2, "bond_lengths_ang": {"H": [1.09, 1.09, 1.1], "C": [1.52]}, "height_over_the_clean_face's_outermost_heavy_atom_ang": 3.0, "doubt": "Its energy was slow to settle, as La₂O₃'s is without a hole too, and so is a little less sure.", "binding_energy_eV": {"r²SCAN": 289.16, "HSE06": 289.2, "PBEsol": 289.12}, "shifts": [{"from": "free AlMe2(OiPr)'s C bonded to 3 H and C", "eV": {"r²SCAN": -1.13, "HSE06": -1.1, "PBEsol": -1.2}, "initial-state_part_in_r²SCAN_eV": -0.26, "final-state_part_in_r²SCAN_eV": -0.87}], "in_r²SCAN": {"bader_charge_without_and_with_the_hole_e": [-0.02, -1.07], "species'_gain_of_bader_electrons_with_the_hole": 0.08, "range_of_the_like_atoms'_initial-state_shifts_from_this_one_eV": [0.0, 0.1], "correction_for_the_hole's_images_already_included_eV": 3.58}}, {"line": "O 1s", "atom": "O5", "which_is": "surface O bonded to H and La, and to Al of the species", "atoms_like_it_with_itself": 1, "bond_lengths_ang": {"H": [0.96], "La": [2.75], "species Al": [1.77]}, "height_over_the_clean_face's_outermost_heavy_atom_ang": 1.1, "doubt": "Its energy was slow to settle, as La₂O₃'s is without a hole too, and so is a little less sure.", "binding_energy_eV": {"r²SCAN": 535.64, "HSE06": 535.61, "PBEsol": 535.61}, "shifts": [{"from": "the substrate's own line", "eV": {"r²SCAN": 3.55, "HSE06": 3.6, "PBEsol": 3.27}, "initial-state_part_in_r²SCAN_eV": 1.52, "final-state_part_in_r²SCAN_eV": 2.03}], "in_r²SCAN": {"bader_charge_without_and_with_the_hole_e": [-1.42, -0.84], "correction_for_the_hole's_images_already_included_eV": 3.22}}, {"line": "O 1s", "atom": "O6", "which_is": "surface O bonded to 3 La, and to Al of the species", "atoms_like_it_with_itself": 2, "bond_lengths_ang": {"La": [2.33, 2.63, 2.95], "species Al": [1.75]}, "height_over_the_clean_face's_outermost_heavy_atom_ang": -0.3, "doubt": "Its energy was slow to settle, as La₂O₃'s is without a hole too, and so is a little less sure.", "binding_energy_eV": {"r²SCAN": 532.71, "HSE06": 532.65, "PBEsol": 532.88}, "shifts": [{"from": "the substrate's own line", "eV": {"r²SCAN": 0.63, "HSE06": 0.65, "PBEsol": 0.54}, "initial-state_part_in_r²SCAN_eV": 0.01, "final-state_part_in_r²SCAN_eV": 0.62}], "in_r²SCAN": {"bader_charge_without_and_with_the_hole_e": [-1.51, -0.88], "range_of_the_like_atoms'_initial-state_shifts_from_this_one_eV": [0.0, 0.1], "correction_for_the_hole's_images_already_included_eV": 3.01}}], "agreement_of_the_functionals": {"shifts_whose_sign_they_agree_on": 7, "shifts_whose_sign_they_disagree_on": 0, "their_mean_span": "0.14 eV, or 7% of the shifts' mean size"}, "clean_face's_top_atoms'_binding_energies_in_r²SCAN_eV": ["O bonded to H and 2 La, 0.0 Å deep: 534.17", "O bonded to H and 3 La, 0.3 Å deep: 534.66", "O bonded to 4 La, 2.4 Å deep: 532.16", "O bonded to 6 La, 3.3 Å deep: 531.82", "O bonded to 5 La, 3.2 Å deep: 531.90"], "structure": {"about": "In Å, with z along the outward normal. The atoms with lines are numbered, and the rest of the species and the slab's nearest atoms follow.", "cell_ang": [[11.786, 0.0, 0.0], [-5.893, 10.207, 0.0], [0.0, 0.0, 26.0]], "atoms": ["Al1 0.00 0.00 0.00", "O2 1.37 0.27 1.05", "C3 1.61 1.34 1.93", "C4 3.05 1.27 2.41", "O5 -1.68 0.18 0.53", "O6 0.13 -1.50 -0.88", "C 1.31 2.69 1.28", "H 1.52 3.52 1.97", "H 0.26 2.75 0.99", "H 1.92 2.83 0.39", "H 0.96 1.24 2.81", "H 3.26 0.29 2.84", "H 3.74 1.43 1.57", "H 3.26 2.04 3.16", "H -2.06 -0.46 1.14", "O -0.04 1.10 -1.38", "H -2.58 -9.17 -0.47", "La -0.26 -3.35 -2.24", "La 1.86 -0.37 -2.51", "H -4.12 -0.97 0.01", "H 0.06 5.36 0.17", "La -2.17 -0.17 -2.16", "O -2.34 -8.93 -1.37", "H 3.46 -1.45 -0.04", "H -2.20 4.03 -0.39", "O 1.96 -2.99 -2.95", "O 0.04 -1.15 -4.02", "O -4.11 -1.35 -0.87", "H 0.70 -8.38 0.16", "O 0.05 5.48 -0.78", "O -2.35 -2.24 -2.97", "La -0.07 3.20 -2.44", "La -1.88 -6.68 -2.31", "H -2.01 -4.50 0.17", "O -2.16 -4.53 -0.78", "O -3.94 -5.85 -2.86"]}, "run_times": ["the ground state of a slab in VASP, in PBEsol and then r²SCAN and then HSE06, with its answer to a field (118 atoms): 6,191 s on 16 vCPUs (AMD EPYC).", "a core hole of a slab in VASP, in PBEsol and then r²SCAN and then HSE06, 6 runs (118 atoms): 1,974 to 2,483 s each on 16 vCPUs (AMD EPYC, Intel Xeon)."]}